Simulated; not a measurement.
{"formula": "CeNi4B", "space_group": "P6/mmm", "property": "magnetic ground state among collinear orders", "method": {"name": "r²SCAN", "program": "dft", "known_error": "On compounds of Ce, Yb and the actinides in our tests, it told rightly whether a magnet has a net moment or is an antiferromagnet in 29 of 41, and gave moments to 30 of 43 that have no magnetic order."}, "notes": ["The moments are spins alone, and a site's is that within a sphere whose radius is about 0.4 of its atom's shortest bond.", "A label such as Ce1 counts that element's sites, in the structure's order.", "A real form can lie above another if it is made at high pressure or temperature. DFT can also misrank two forms, as r²SCAN puts rutile above anatase, and hcp Co above bcc.", "r²SCAN leaves the 4f electron of trivalent Ce at the Fermi level, which can make an insulator a metal. A partly filled 4f shell has several states in r²SCAN, and a calculation can end in one that is up to 0.1 eV per atom above the lowest.", "The moment on Ce is the spin alone, without the orbital moment, which opposes the spin and is usually larger."], "caution": "Some of these results are doubtful; see the notes after them.", "structure": {"cell": {"a": 4.957, "c": 6.965}, "sites": [["Ce", "1a", 0, 0, 0], ["Ce", "1b", 0, 0, 0.5], ["Ni", "2c", "1/3", "2/3", 0], ["Ni", "6i", 0.5, 0, 0.2913], ["B", "2d", "1/3", "2/3", 0.5]], "relaxed_in": "r²SCAN", "starting_structure": "a calculated one from the Materials Project"}, "values": {"magnetic_order": "antiferromagnetic", "kind_of_order_is_decided_in_this_method": false, "net_moment_μB_per_formula_unit": 0.0, "site_moments_μB": {"Ce1": [0.36, -0.36], "Ni1": [0.1, -0.1], "Ni2": [0.05, -0.05]}, "list_of_orders": [{"order": "the ground state's order (spins opposed in none of the Ce1–Ce1 pairs at 4.96 Å and all at 6.97 Å)", "energy_meV_per_magnetic_atom": -3.2}, {"order": "spins opposed in 2/3 of the Ce1–Ce1 pairs at 4.96 Å and all at 6.97 Å (0.2 μB on Ce)", "energy_meV_per_magnetic_atom": -0.2}, {"order": "no moments", "energy_meV_per_magnetic_atom": -0.1}, {"order": "spins opposed in 2/3 of the Ce1–Ce1 pairs at 4.96 Å and none at 6.97 Å (0.2 μB on Ce)", "energy_meV_per_magnetic_atom": -0.1}, {"order": "parallel spins (0.2 μB on Ce)", "energy_meV_per_magnetic_atom": 0}]}, "measured": ["Measurements find no magnetic order, by magnetic susceptibility and magnetisation (Hong et al., IEEE Transactions on Magnetics, 1994)."], "ground_state": {"method": "r²SCAN", "program": "dft", "energy_above_hull_meV_per_atom": 8}, "notes_on_the_results": {"notes": ["By their coarse meshes of k-points, the list's energies can be several meV off.", "The crystal lies 8 meV per atom above another structure of this formula, one built by analogy with a form of NdNi₄B, in space group Imma.", "The magnetic order is undecided, since the lowest states are too close to rank with confidence. The values are for one of them. Spins are parallel out to 4.96 Å, and opposed in all of the Ce1–Ce1 pairs at 6.97 Å and in all at 8.55 Å. The spins form alternating (001) layers, 7.0 Å apart. DFT often gives a metal weak moments that the real one lacks, so this one's may not be real.", "This is the lowest state found from five collinear starts. The list's distances and energies, per magnetic atom, are from rougher runs with fewer k-points, on the structure relaxed from parallel spins. With the full k-points, and relaxed only where that promised a gain, this state lies 1.8 meV per magnetic atom below parallel spins. Relaxing this order promised next to no gain, so its structure is the one to which the parallel start relaxed. The atoms that count as magnetic here are half of the Ce."]}}